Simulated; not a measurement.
{"formula": "HoMo6S8", "space_group": "R-3", "property": "relaxed structure and formation energy", "method": {"name": "r²SCAN", "program": "our DFT code", "known_error": "On compounds of trivalent lanthanides with 4f in the core in our tests, it missed measured volumes by 1.5% and five formation enthalpies by 0.1 eV per atom on average. Its competing phases and elements may have used one too. Put on one zero, their energies agreed within 0.13 meV per atom in nine of ten, but about one magnetic run in fifty ended in another state."}, "notes": ["A learned potential took the relaxation's first steps, and DFT finished it. No distortion of lower symmetry was looked for, except any that an order of spins or orbitals brings, so the crystal may be unstable against one.", "The hull is built from a list of measured and predicted phases of these elements, in the same method. Most of those were relaxed by a learned potential and then loosely by DFT, which in a few left the potential's cell as it was.", "The states at the Fermi level are averaged over about 0.1 eV.", "A label such as S1 counts that element's sites, in the structure's order.", "Our list of phases has no other structure of this formula, so none was compared.", "Ho is calculated as trivalent, with its 4f electrons held in the core, so their moment and levels are left out. Its PAW file is pslibrary's, regenerated with an added f projector that was set by agreement with VASP.", "Holding 4f in the core leaves false steps in formation energy from one lanthanide to the next. The energy above the hull mostly cancels these steps. A frozen 4f shell overstates the lanthanides' contraction. In our r²SCAN tests against measured cells, insulators' volumes were typically 2% too large with Pr or Nd and 1 to 2% too small with Dy to Tm, against 0.5% too large with Y, La or Lu."], "values": {"formation_energy_eV_per_atom": -1.061, "energy_above_hull_meV_per_atom": 0, "band_gap_eV": 0.0, "states_at_fermi_level_per_eV_per_atom": 0.37, "unenhanced_sommerfeld_coefficient_mJ_per_K2_per_mol_of_atoms": 0.87, "density_g_per_cm3": 6.1, "volume_Å3_per_atom": 18.09, "magnetic_order_without_4f_moments": "none", "dimensions_of_bonding": 3, "is_polar": false, "nearest_neighbours_Å": {"Mo–S": 2.41, "Ho–S": 2.69}, "neighbours": {"Ho": "8 S (2 at 2.69 and 6 at 2.98 Å) [HoS₈ cube]", "Mo": "5 S at 2.41 to 2.59 Å and 5 Mo (2 at 2.65, 2 at 2.69 and 1 at 3.20 Å)", "S1": "3 Mo at 2.41 Å and 1 Ho at 2.69 Å", "S2": "4 Mo at 2.44 to 2.59 Å and 1 Ho at 2.98 Å"}, "lowest_mixture_of_other_formulas": [{"formula": "MoS2", "space_group": "P6_3/mmc", "share_of_atoms": 0.65, "formation_energy_eV_per_atom": -0.977, "structure_is_from": "the Materials Project"}, {"formula": "Mo", "share_of_atoms": 0.183}, {"formula": "Ho2S3", "space_group": "Ia-3", "share_of_atoms": 0.167, "formation_energy_eV_per_atom": -2.411, "structure_is_by_analogy": true}], "energy_above_that_mixture_meV_per_atom": -24}, "measured": ["Measured at an unlisted temperature: a = 9.067 Å and c = 11.293 Å (Peña et al., Journal of the Less-Common Metals 105, 105, 1985; COD 1538985). The relaxed volume is 1.3% larger. In the measured cell, the relaxed fractional coordinates put every atom within 0.03 Å of its measured place.", "The measured magnetic order of its Ho atoms is ferromagnetic, at low temperature (quoted by Lynn et al., Journal of Research of the National Institute of Standards and Technology, 2001). The calculation holds the 4f electrons of Ho in the core, and so leaves out their moments.", "The measured ordered moment of its Ho atoms is 9.1 μB (quoted by Kulić, arXiv:cond-mat/0508276, 2005). The calculation holds the 4f electrons of Ho in the core, and so leaves out their moments.", "The measured Curie temperature of its Ho atoms is about 0.74 K, with the order at first modulated by superconductivity (quoted by Kulić, arXiv:cond-mat/0508276, 2005). The calculation holds the 4f electrons of Ho in the core, and so leaves out their moments.", "The measured superconducting critical temperature is 1.82 K, with superconductivity lost again below 0.61 K (quoted by Stewart, arXiv:1705.05593, 2017).", "A real order can be non-collinear, or repeat over a longer distance than any of the few arrangements that are calculated.", "An ordered moment that is measured by neutrons includes the orbital part, and in an antiferromagnet is lowered by zero-point fluctuations of the spins, while a calculated one is the spin within a sphere.", "Measured: band gap 0 eV (Chevrel phase, a metal, no gap).", "Measured: volume 17.87 Å³/atom (diffraction)."], "structure": {"cell": {"a": 9.121, "c": 11.3}, "sites": [["Ho", "3a", 0, 0, 0], ["Mo", "18f", 0.0182, 0.1758, 0.4022], ["S", "6c", 0, 0, 0.2377], ["S", "18f", 0.0027, 0.6219, 0.7488]], "relaxed_in": "r²SCAN", "before_relaxation": {"source": "a measured one from the Crystallography Open Database", "space_group": "R-3", "cell": {"a": 9.067, "c": 11.293}, "sites": [["Ho", "3a", 0, 0, 0], ["Mo", "18f", 0.0192, 0.1782, 0.4012], ["S", "6c", 0, 0, 0.2377], ["S", "18f", 0.0037, 0.6225, 0.7499]]}}, "notes_on_the_results": {"notes": ["The formation energy is relative to hcp Ho (taken without spin, though weak 5d moments would lower it by about 20 meV per atom), bcc Mo and orthorhombic S₈.", "The relaxed crystal is itself among the listed phases, one from the Materials Project, and the Materials Project or the COD lists a sample in its space group.", "No lower state came from starting with parallel spins.", "Its Fermi level lies about 0.2 eV below a gap of about 1.1 eV, with 1 hole between them for every 15 atoms."]}, "run_times": {"relaxation_and_ground_state": ["Our DFT code, r²SCAN single point, 2 runs (15 atoms): 14 s (32 k-points, spin-polarised) and 14 s (128 k-points, light settings) on 4 vCPUs (AMD EPYC).", "Our DFT code, r²SCAN single point, 3 runs (15 atoms): from 6 s (128 k-points, spin-polarised, light settings) to 11 s (432 k-points) on 16 vCPUs (AMD EPYC), summing to 27 s.", "Our DFT code, r²SCAN relaxation (15 atoms, 128 k-points, 6 steps): 13 s on 16 vCPUs (AMD EPYC).", "Our DFT code, r²SCAN single point with band energies (15 atoms, 196 k-points, bands at 148 k-points): 24 s on 16 vCPUs (AMD EPYC).", "Together these used 19 vCPU-minutes."]}}